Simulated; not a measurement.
{"formula": "SrCdAsF", "space_group": "P4/nmm", "property": "electric field gradients and quadrupole couplings", "method": {"name": "r²SCAN", "program": "dft", "known_error": "In our tests on 74 crystals, 83 quadrupole couplings of various elements lay typically 10% from the measured ones, and within 25% four times in five, though small ones can be far off."}, "notes": ["The gradients are for atoms at rest. Vzz is the tensor's principal value of largest size. A coupling is the size of eQVzz/h, for the isotope's tabulated quadrupole moment Q (Stone, IAEA, INDC(NDS)-0833, 2021).", "The remaining notes are on the crystal's structure and ground state.", "The gap in r²SCAN is typically 20 to 30% too narrow, by our tests."], "structure": {"origin_choice": 2, "cell": {"a": 4.29, "c": 9.2}, "sites": [["Sr", "2c", 0.25, 0.25, 0.358], ["Cd", "2a", 0.75, 0.25, 0], ["As", "2c", 0.25, 0.25, 0.8098], ["F", "2b", 0.75, 0.25, 0.5]], "relaxed_in": "r²SCAN", "starting_structure": "a calculated one, made by putting other elements into a structure from the Materials Project or the Crystallography Open Database and relaxing it with the learned potential PET-OMat"}, "values": {"sites": {"Sr": {"Vzz_1e21_V_per_m2": 3.7, "asymmetry": 0.0, "isotope": "87Sr", "quadrupole_coupling_size_MHz": 27.3, "highest_NQR_line_MHz": 4.55}, "Cd": {"Vzz_1e21_V_per_m2": -2.26, "asymmetry": 0.0}, "As": {"Vzz_1e21_V_per_m2": 3.98, "asymmetry": 0.0, "Vzz_axis": "along c", "isotope": "75As", "quadrupole_coupling_size_MHz": 29.9, "highest_NQR_line_MHz": 15.0}, "F": {"Vzz_1e21_V_per_m2": -0.56, "asymmetry": 0.0}}}, "ground_state": {"method": "r²SCAN", "program": "dft", "energy_above_hull_meV_per_atom": 25, "magnetic_order": "none"}, "notes_on_the_results": {"notes": ["By Löwdin's projections, As's p orbital along the axis of Vzz holds 1.45 electrons, and the two across it 1.48 each on average. These counts move charge from anions to cations, so they compare only between sites with like neighbours, and to about 0.03 electron. In our tests an imbalance of under 0.2 electron followed the gradient poorly."]}, "run_times": {"this_property": ["r²SCAN single point with electric field gradients (8 atoms, 216 k-points): 11 s on 4 vCPUs (Intel Xeon).", "r²SCAN single point (8 atoms, 216 k-points): 7 s on 4 vCPUs (Intel Xeon).", "Together these used 72 vCPU-seconds."]}}